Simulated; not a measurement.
{"title": "A matched pair for the selective deposition of Rh: Rh(acac)₃, with BuSH as the inhibitor, on Ru(0001) and on Si₃N₄", "precursor": "Rh(acac)₃ [tris(acetylacetonato)rhodium]", "inhibitor": "BuSH [butanethiol]", "co-reactant": "H₂ [hydrogen]", "series": ["Selective deposition: each precursor, after BuSH [butanethiol], on two surfaces. The first is bare Ru(0001), and the second is amorphous Si₃N₄ with 4.3 NH₂ and 4.3 NH per nm²"], "method": "Plane-wave PAW DFT, on periodic slabs. Learned potentials quenched any glass and proposed the poses and paths, and r²SCAN+rVV10 refined the lowest, so it gives the structures, bond lengths and charges. The other functionals' energies are single points on those structures, with hybrids only where the slab has a gap. A lower pose or path may exist, and only a few sorts of first reaction were searched. On a layer those were up to three sorts at what is left of the surface, and one attack on the inhibitor.", "known_errors": "Such calculations failed our test of whether they predict a measured selectivity. A kinetic rule, which we fixed beforehand, turned their energies into a call of growth on one surface, on the other, or with no selectivity. It was right for 22 of 50 published cases (44%), where always saying “no selectivity” is right for 25. Of the 25 selective cases it got 6 and had 3 backwards, and it called 9 of the other 25 selective. Where all the functionals agreed it was right for 19 of 38. On 24 further cases it got 11, as does that same guess. This tests the slabs, the energies and that rule together, and says nothing of any one energy's accuracy. The simpler comparisons of rates that are given here weren't tested themselves, and neither they nor the methods' agreement should be read as a forecast of whether or where a film grows. Each surface is one small, ideal patch, which is taken to stay as it is. A rate is that of the most reactive site that was found, however scarce, so a face with few such sites can seem as reactive as one with many. Steps, grain boundaries, dirt, later reactions, the precursor's decomposition in the gas and the growth of nuclei are left out, so a ratio of first steps' rates isn't a film's selectivity. This method's transition states missed our check against measurements: r²SCAN+rVV10 put 18 of 19, mostly of small molecules on silicon and metals, lower against the gas than experiments do, and was off by 0.38 eV on average (76% of their mean size, or 3.7 decades in a rate at 250 °C), and rev-vdW-DF2 by 0.30 eV (59%). A second check judged r²SCAN+rVV10's mean errors by pass marks that we fixed beforehand. Its measurements are mostly of small molecules, and its desorptions mostly of weakly bound ones, near 200 K. The 55 free-energy barriers to desorption from metals were 22% off, mostly too high, which passes, but is no better than guessing one value for all (rev-vdW-DF2 was 30% off, mostly too low, and misses). Without Au and Ag r²SCAN+rVV10's error is 32%, which would miss. The 31 on bare oxides and graphite were 18% off, which passes (rev-vdW-DF2 was 29% off, and misses). The 20 prefactors of desorption were 1.5 decades off, mostly too high, which only just passes, but is no better than guessing one value for all. The 16 free-energy barriers to a first reaction on metals were 26% off, mostly too low, which misses (rev-vdW-DF2 was 26% off, mostly too low, and misses). The 14 free-energy barriers to a layer's decomposition on metals were 51% off, mostly too high, which misses, and is no better than guessing one value for all (rev-vdW-DF2 was 50% off, and misses). The worst was four times too high, in a perfect layer that left its fragments no free site, and 3 more layers gave no value. The 10 chances that a precursor reacts at a collision were 4.2 decades off, too high in 8, which misses, and is no better than guessing one value for all (rev-vdW-DF2 was 4.0 decades off, too high in 8, and misses). About half of those references are our estimates from the dose that saturates a face, whereas the calculation is for its best site. The 12 chances that H₂ or CH₄ reacts at a collision with a metal were 1.6 decades off, too high in 12, which passes (rev-vdW-DF2 was 1.0 decades off, too high in 10, and passes). The 43 full layers' densities were 27% off, which misses. On metals the outcome was right for 42 of 43 molecules that react on heating, and 18 of 27 that leave whole, which misses. Another 5 of its slowest cases hadn't ended. No rate was checked for a precursor of Mo, Ru or Hf, on a native oxide, or for any precursor on a layer. The Si₃N₄ slab isn't in its lowest form. The values here count from the slab as it was prepared, unless they say otherwise.", "definitions": "Energies are electronic ones, in eV, with no zero-point term. A binding energy, a top and a reaction energy count from the surface and the molecule apart, and are negative where they lie lower. A reaction's top is its highest saddle, or what stands in for one, and its products may lie higher still. Its barrier is that top above the whole molecule's bound state, as it's given. No barrier was searched between that state and the gas or a path's start, so the desorption barrier is taken as the binding's size. A reaction's values are those of the site where its path was followed, and its product may lie lower at another. A table of the fastest reaction's rates takes each method's own fastest at each temperature. But on a layer each reaction's way in from the gas was followed too, and gives the top where it's the harder step. A layer's loss counts from the intact layer, with any co-reactant apart. It's that of one of the better-held molecules, so a weaker one may go sooner, and the last ones later. A method that has no value for it is given r²SCAN+rVV10's in the fates. Those and the uptakes are a freshly dosed layer's, before any co-reactant. A star marks what is bound to the surface, and ·H a molecule or ligand that has taken up a hydrogen.", "rates": {"about": "Rates are by transition-state theory, from each named method's energies on r²SCAN+rVV10's structures, with a value for each temperature. The spread is the range of the methods' logarithms. rev-vdW-DF2 and optB88-vdW are close kin, so their agreement shows little. Gases are ideal, with their translation, rigid rotation, symmetry number and spin. Calculated vibrations are r²SCAN+rVV10's harmonic ones, of the whole molecule and of the surface's light atoms that it engages. A small imaginary one counts as real, and any under 50 cm⁻¹ is raised to that. Vibrations from the clean face are r²SCAN+rVV10's harmonic ones for the same sort of state without the inhibitor, so they leave out any entropy that crowding takes. Estimated vibrations come from a rule of ours, which turns a gas's rigid motions into soft vibrations and is fitted to calculated ones, so their prefactors are only typical ones. On 919 calculated states, most of them outside that fit, it misses the free energy's thermal part by 12% on average (about 13-fold in a rate at 280 °C), and by far more with bulky ligands, so it's shifted to match a like calculated state where there is one. Every site is taken to cover 0.2 nm², to match the calculated one, to ignore its neighbours and to trap each molecule that strikes it while it's empty. Desorption follows from that by detailed balance. “At once” marks a constant over kT/h, about 10¹³ s⁻¹, where this theory fails and no spread is given. A reaction's rate is how fast an unreacted site is converted for good, if that were its only reaction. A product can fall back until its by-product leaves, or until a further step uses it up, which is assumed to take a second. Only the time that a site spends unreacted is counted, so a rate can exceed that step's. A layer's group that leaves as a molecule counts as lost only once it's in the gas. An H atom that splits off an arriving molecule on a metal is assumed not to return. The rate includes the wait for a molecule, so it can't exceed the collisions, and methods that all reach that limit may still differ on the barrier. Tunnelling, other conformers and a weakly bound molecule's free gliding are left out, so the spread isn't the whole error. These are single steps on an ideal face, and not rates of growth.", "celsius": [150, 250, 350], "pressures_Pa": {"precursor": 10, "inhibitor": 100, "co-reactant": 100}}, "surfaces": {"Ru(0001)": {"is": "bare Ru(0001)", "work_function_eV": {"r²SCAN+rVV10": 5.14}}, "Si₃N₄": {"is": "amorphous Si₃N₄ with 4.3 NH₂ and 4.3 NH per nm²", "note": "This is one patch of 1.2 nm² of one glass, whose sites differ from each other and from other patches'. Its top has tetrahedra that share an edge, which may be unusually reactive.", "slab's_band_edges_from_the_vacuum_eV": {"r²SCAN+rVV10": {"highest_filled": -4.53, "lowest_empty": -0.76}, "HSE06-D3(BJ)": {"highest_filled": -5.15, "lowest_empty": -0.75}}}}, "precursor_on_the_clean_surfaces": {"Ru(0001)": {"doubts": ["Some of these results are doubtful; see the notes after them."], "whole_molecule": {"held_by": "2 bonds between its Rh and the face's Ru, 4 bonds between its O and the face's Ru and 3 bonds between its C and the face's Ru", "shortest_distances_Å": {"its Rh to the face's Ru": 2.57, "its O to the face's Ru": 2.07, "its C to the face's Ru": 2.21}, "its_most_stretched_bond": "Rh–O, by 109%", "bader_charge_of_the_bound_molecule_e": -1.23, "binding_energy_eV": {"r²SCAN+rVV10": -4.52, "rev-vdW-DF2": -3.51, "optB88-vdW": -3.39, "spread": "1.13 eV (25%)"}, "vibrations": "calculated", "desorption": {"log10_prefactor_per_second_at_250_C": 22.6, "log10_rate_constant_per_second": {"r²SCAN+rVV10": [-33.1, -22.4, -15.2], "rev-vdW-DF2": [-21.1, -12.7, -7.1], "optB88-vdW": [-19.6, -11.5, -6.1], "spread": [13.5, 10.9, 9.1]}}}, "fastest_reaction_by_r²SCAN+rVV10_at_250_C": {"equation": "Rh(acac)₃ → C₁₅H₂₀O₆Rh* + H*, by C–H scission", "doubts": ["Some of these results are doubtful; see the notes after them."], "sort": "scission of one of its C–H bonds", "lengths_at_its_top_Å": {"C–H, parting": 1.42}, "bader_charge_of_the_gas's_atoms_at_its_end_e": -1.48, "vibrations": "calculated and estimated", "log10_prefactor_per_second_at_250_C": 12.9, "notes_on_the_results": {"doubts": ["By r²SCAN+rVV10 at 250 °C its H could return within a second, so its rate holds only if that H is carried off.", "Its reaction energy is that of a lower form of the product, to which no way was calculated."]}}, "other_reactions": [{"equation": "Rh(acac)₃ → Rh(acac)₂* + acac*", "doubts": ["Some of these results are doubtful; see the notes after them."], "notes_on_the_results": {"doubts": ["Its top is a constrained structure, and no saddle.", "At 250 °C its product mostly falls back.", "On its path the molecule comes near its periodic image, so the values include that contact."]}}], "notes_on_the_results": {"doubts": ["The bound molecule comes within 2.8 Å of its periodic image, so its energy includes that contact.", "The bound molecule has a bond far longer than in the gas (Rh–O, by 109%), so it's only loosely called whole. Its binding, and the barriers that count from it, are those of a molecule that has already opened or partly come apart."]}}, "Si₃N₄": {"cell": "2.33 nm², 210 atoms before the gas, 1×1 k-points and 540 eV", "whole_molecule": {"held_by": "1 hydrogen bond between its O and the face's H", "shortest_distances_Å": {"its O to the face's H": 2.22}, "bader_charge_of_the_bound_molecule_e": -0.02, "binding_energy_eV": {"r²SCAN+rVV10": -1.1, "rev-vdW-DF2": -0.93, "optB88-vdW": -1.24, "HSE06-D3(BJ)": -1.22, "ωB97M-V": -1.19, "spread": "0.31 eV (28%)"}, "vibrations": "calculated", "desorption": {"log10_prefactor_per_second_at_250_C": 19.3, "log10_rate_constant_per_second": {"r²SCAN+rVV10": [7.5, 9.8, 11.3], "rev-vdW-DF2": [9.6, 11.5, 12.7], "optB88-vdW": [5.8, 8.4, 10.1], "HSE06-D3(BJ)": [6.0, 8.6, 10.3], "ωB97M-V": [6.4, 8.9, 10.6], "spread": [3.8, 3.1, 2.6]}}}, "fastest_reaction_by_r²SCAN+rVV10_at_250_C": {"equation": "N–H* + Rh(acac)₃ → N–Rh(acac)₂* + Hacac", "sort": "exchange of its acac with the face's N–H", "lengths_at_its_top_Å": {"N–H, parting": 1.01, "H–O, forming": 3.1, "Rh–N, forming": 2.79}, "reaction_energy_with_the_by_product_in_the_gas_eV": {"r²SCAN+rVV10": 1.22, "rev-vdW-DF2": 1.09, "optB88-vdW": 0.91, "HSE06-D3(BJ)": 0.97, "ωB97M-V": 1.15, "spread": "0.31 eV (25%)"}, "desorption_barrier_of_the_by_product_eV": {"r²SCAN+rVV10": 1.35, "rev-vdW-DF2": 1.12, "optB88-vdW": 1.31, "HSE06-D3(BJ)": 1.26, "ωB97M-V": 1.46, "spread": "0.34 eV (25%)"}, "vibrations": "calculated", "log10_prefactor_per_second_at_250_C": 12.3, "notes_on_the_results": {"doubts": ["A path with a saddle 0.23 eV lower was passed over, for its poorer product or its other stages."]}}}}, "inhibitor_on_the_clean_surfaces": {"Ru(0001)": {"whole_molecule": {"held_by": "2 bonds between its S and the face's Ru", "shortest_distances_Å": {"its S to the face's Ru": 2.3}, "bader_charge_of_the_bound_molecule_e": -0.01, "binding_energy_eV": {"r²SCAN+rVV10": -2.08, "rev-vdW-DF2": -1.77, "optB88-vdW": -1.71, "spread": "0.37 eV (18%)"}, "vibrations": "calculated", "desorption": {"log10_prefactor_per_second_at_250_C": 18.3, "log10_rate_constant_per_second": {"r²SCAN+rVV10": [-5.8, -1.2, 1.9], "rev-vdW-DF2": [-2.1, 1.8, 4.5], "optB88-vdW": [-1.4, 2.4, 4.9], "spread": [4.4, 3.6, 3.0]}}}, "fastest_reaction_by_r²SCAN+rVV10_at_250_C": {"equation": "BuSH → SBu* + H*, by S–H scission", "sort": "scission of its S–H bond", "lengths_at_its_top_Å": {"S–H, parting": 1.4}, "bader_charge_of_the_gas's_atoms_at_its_end_e": -0.54, "vibrations": "calculated", "log10_prefactor_per_second_at_250_C": 12.3}, "other_reactions": [{"equation": "BuSH → C₄H₉S* + H*, by C–H scission", "doubts": ["Some of these results are doubtful; see the notes after them."], "notes_on_the_results": {"doubts": ["Its reaction energy is that of a lower form of the product, to which no way was calculated."]}}]}, "Si₃N₄": {"cell": "1.16 nm², 105 atoms before the gas, 1×1 k-points and 510 eV", "whole_molecule": {"held_by": "1 hydrogen bond between its H and the face's N and 1 hydrogen bond between its S and the face's H", "shortest_distances_Å": {"its H to the face's N": 2.03, "its S to the face's H": 2.5}, "bader_charge_of_the_bound_molecule_e": -0.04, "binding_energy_eV": {"r²SCAN+rVV10": -0.77, "rev-vdW-DF2": -0.71, "optB88-vdW": -0.87, "HSE06-D3(BJ)": -0.88, "ωB97M-V": -0.77, "spread": "0.17 eV (22%)"}, "vibrations": "calculated", "desorption": {"log10_prefactor_per_second_at_250_C": 17.4, "log10_rate_constant_per_second": {"r²SCAN+rVV10": [9.4, 10.9, 11.9], "rev-vdW-DF2": [10.1, 11.5, 12.4], "optB88-vdW": [8.2, 9.9, 11.1], "HSE06-D3(BJ)": [8.0, 9.8, 11.0], "ωB97M-V": [9.4, 10.9, 11.9], "spread": [2.1, 1.7, 1.4]}}}, "fastest_reaction_by_r²SCAN+rVV10_at_250_C": {"equation": "NH₂* + BuSH → SBu* + NH₃", "sort": "condensation of its S–H with the face's N–H group", "lengths_at_its_top_Å": {"S–H, parting": 2.42, "H–N, forming": 1.02, "Si–S, forming": 2.84}, "reaction_energy_with_the_by_product_in_the_gas_eV": {"r²SCAN+rVV10": -0.19, "rev-vdW-DF2": -0.22, "optB88-vdW": -0.29, "HSE06-D3(BJ)": -0.34, "ωB97M-V": -0.2, "spread": "0.15 eV (79%)"}, "the_same_with_the_product_settled_to_a_lower_form_which_the_rates_do_not_use_eV": {"r²SCAN+rVV10": -0.32, "rev-vdW-DF2": -0.33, "optB88-vdW": -0.42, "HSE06-D3(BJ)": -0.46, "ωB97M-V": -0.36, "spread": "0.14 eV (44%)"}, "desorption_barrier_of_the_by_product_eV": {"r²SCAN+rVV10": 0.54, "rev-vdW-DF2": 0.51, "optB88-vdW": 0.57, "HSE06-D3(BJ)": 0.56, "ωB97M-V": 0.55, "spread": "0.06 eV (11%)"}, "vibrations": "calculated", "log10_prefactor_per_second_at_250_C": 11.6}, "other_reactions": [{"equation": "BuSH → SBu* + H*, by S–H scission, opening one of the face's Si–N bonds", "notes_on_the_results": {"doubts": ["At 250 °C its product mostly falls back."]}}]}}, "inhibitor_layers": {"Ru(0001)": {"form": "a layer of C₄H₉S from BuSH, held by S–Ru bonds (BuSH → C₄H₉S* + ½ H₂)", "molecules_in_the_cell": 9, "molecules_per_nm2": 5.7, "height_Å": 7.7, "bonds_to_the_face": {"S–Ru": {"for_each_molecule": 2.8, "mean_Å": 2.37}}, "share_of_the_face_hidden_from_above": 0.99, "widest_opening_from_above_Å": 0.2, "widest_opening_with_one_missing_Å": 2.3, "energy_of_adding_the_first_eV": {"r²SCAN+rVV10": -2.93, "rev-vdW-DF2": -2.64, "optB88-vdW": -2.6, "spread": "0.33 eV (11%)"}, "loss_by_heat": {"equation": "C₄H₉S* → C₄H₉* + S*", "doubts": ["Some of these results are doubtful; see the notes after them."], "reaction_energy_eV": {"r²SCAN+rVV10": 0.16, "rev-vdW-DF2": 0.11, "optB88-vdW": 0.09, "spread": "0.07 eV (44%)"}, "vibrations": "calculated and estimated", "log10_rate_of_crossing_its_top_per_molecule_per_second": {"r²SCAN+rVV10": [4.7, 6.3, 7.4], "rev-vdW-DF2": [5.4, 6.8, 7.8], "optB88-vdW": [5.0, 6.5, 7.6], "spread": [0.7, 0.5, 0.4]}, "notes_on_the_results": {"doubts": ["By r²SCAN+rVV10 at 250 °C its product mostly falls back, so its rate of crossing is an upper limit on its decomposing by this path.", "In C₄H₉S* → C₄H₉* + S* nothing was followed to the gas. Its products were reached by no joined path, and may still lie far above their lowest places. So the molecule may decompose nearly as fast as it crosses that top.", "Its reaction energy is that of a lower form of the product, to which no way was calculated.", "The layer is crowded, in that its weakest molecule gains 1.0 eV less than a lone one in r²SCAN+rVV10. Any one molecule's loss can relieve that, so a fast loss may only thin the layer.", "Some states of C₄H₉S* → C₄H₈ + SH* were found at another of the layer's molecules than its first path, so the atoms that are listed for those may be a bystander's."]}}, "loss_by_H₂": {"equation": "C₄H₉S* + H₂ → BuSH + H*", "doubts": ["Some of these results are doubtful; see the notes after them."], "note": "In r²SCAN+rVV10 its top is crossed far faster than this, and the rate is set by the escape of what leaves.", "reaction_energy_with_the_by_product_adsorbed_eV": {"r²SCAN+rVV10": 0.46, "rev-vdW-DF2": 0.58, "optB88-vdW": 0.65, "spread": "0.19 eV (41%)"}, "reaction_energy_with_the_by_product_in_the_gas_eV": {"r²SCAN+rVV10": 1.57, "rev-vdW-DF2": 1.49, "optB88-vdW": 1.74, "spread": "0.25 eV (16%)"}, "vibrations": "calculated", "log10_rate_per_molecule_per_second": {"r²SCAN+rVV10": [-9.5, -5.2, -2.9], "rev-vdW-DF2": [-7.8, -4.5, -2.4], "optB88-vdW": [-10.8, -6.9, -4.3], "spread": [3.0, 2.4, 1.9]}, "notes_on_the_results": {"doubts": ["Another proposed path, which might be lower, came to nothing in DFT.", "A stretch of its way has no located saddle, and a higher one may lie there.", "Its saddle is very loose, or another motion's.", "This is of H₂'s binding. No bound state of the whole molecule was found.", "The layer is crowded, in that its weakest molecule gains 1.0 eV less than a lone one in r²SCAN+rVV10. Any one molecule's loss can relieve that, so a fast loss may only thin the layer."]}}}, "Si₃N₄": {"height_Å": 4.0, "bonds_to_the_face": {"S–Si": {"for_each_molecule": 1.0, "mean_Å": 2.16}}, "share_of_the_face_hidden_from_above": 0.75, "widest_opening_with_one_missing_Å": 5.9, "face's_protons_left_in_the_cell": {"N–H": 9}, "energy_of_adding_the_first_eV": {"r²SCAN+rVV10": -0.42, "rev-vdW-DF2": -0.42, "optB88-vdW": -0.54, "HSE06-D3(BJ)": -0.61, "ωB97M-V": -0.45, "spread": "0.19 eV (45%)"}, "notes_on_the_results": {"doubts": ["By r²SCAN+rVV10 this form wouldn't be taken up in 100 s at 100 Pa and then stay for a second, between 100 and 300 °C, so the layer may not form."]}}}, "precursor_on_a_full_layer": {"Ru(0001)": {"note": "These take the layer as given, though r²SCAN+rVV10 doesn't show it to stay at 150 or 250 or 350 °C.", "whole_molecule": {"held_by": "no bond or hydrogen bond, going by distances", "shortest_distances_Å": {"its O to an inhibitor's H": 2.46}, "height_of_its_Rh_above_the_undisturbed_layer's_highest_heavy_atom_Å": 4.0, "bader_charge_of_the_bound_molecule_e": 0.0, "binding_energy_eV": {"r²SCAN+rVV10": -0.66, "rev-vdW-DF2": -0.54, "optB88-vdW": -0.86, "spread": "0.32 eV (48%)"}, "vibrations": "estimated", "desorption": {"log10_rate_constant_per_second": {"r²SCAN+rVV10": [12.2, "at once", "at once"], "rev-vdW-DF2": ["at once", "at once", "at once"], "optB88-vdW": [9.9, 11.6, 12.8]}}}}, "Si₃N₄": "It wasn't calculated, since this layer isn't shown to stay at any of these temperatures, by any of the methods."}, "precursor_on_a_layer_with_one_molecule_missing": {"Ru(0001)": {"note": "These take the layer as given, though r²SCAN+rVV10 doesn't show it to stay at 150 or 250 or 350 °C.", "whole_molecule": {"held_by": "no bond or hydrogen bond, going by distances", "shortest_distances_Å": {"its H to an inhibitor's H": 2.09}, "height_of_its_Rh_above_the_undisturbed_layer's_highest_heavy_atom_Å": 1.9, "bader_charge_of_the_bound_molecule_e": 0.0, "binding_energy_eV": {"r²SCAN+rVV10": -0.87, "rev-vdW-DF2": -0.69, "optB88-vdW": -1.18, "spread": "0.49 eV (56%)"}, "vibrations": "estimated", "desorption": {"log10_prefactor_per_second_at_250_C": 18.8, "log10_rate_constant_per_second": {"r²SCAN+rVV10": [9.7, 11.5, 12.6], "rev-vdW-DF2": [11.9, "at once", "at once"], "optB88-vdW": [6.1, 8.6, 10.2], "spread": [5.8, null, null]}}}, "fastest_reaction_by_r²SCAN+rVV10_at_250_C": {"equation": "Rh(acac)₃ → C₁₅H₂₀O₆Rh* + H*, by C–H scission", "doubts": ["Some of these results are doubtful; see the notes after them."], "sort": "scission of one of its C–H bonds", "lengths_at_its_top_Å": {"C–H, parting": 1.69}, "reaction_energy_eV": {"r²SCAN+rVV10": 0.91, "rev-vdW-DF2": 1.42, "optB88-vdW": 0.93, "spread": "0.51 eV (56%)"}, "vibrations": "from the clean face and estimated", "log10_prefactor_per_second_at_250_C": 9.1, "notes_on_the_results": {"doubts": ["By r²SCAN+rVV10 at 250 °C its H could return within a second, so its rate holds only if that H is carried off.", "Its saddle wasn't followed down to the reactants and the products."]}}}, "Si₃N₄": "It wasn't calculated, since this layer isn't shown to stay at any of these temperatures, by any of the methods."}, "comparison": {"about": "These are calculated steps on ideal slabs, and no forecast of whether or where a film grows, even where the methods agree. A rule that we built on such steps called 22 of 50 published cases of selective deposition rightly (44%), where always saying “no selectivity” gets 25. What follows comes from the same states as the rates above. The precursor's uptake is how often an empty site gains it for at least a second. Where the bound molecule stays that long, every collision is assumed to count, less any that a calculated saddle before that state turns back. Otherwise it's the collisions times the chance of its likeliest reaction that leaves its central atom there. It has a range where a product can fall back or carry that atom off, or where the whole molecule, if it ignored its neighbours, would fill most sites but leaves within a second, as the further step that uses that state up takes a second or no time. Where r²SCAN+rVV10 has a by-product leave within that second, its calculated exit is the further step, and gives no range. By our own criterion the inhibitor stays where a lone molecule takes the layer's form within 100 s at 100 Pa, and then can't return to the gas within a second. A form that loses an H to a metal, or an acidic one to a bare metallic nitride's N or a metal's adsorbed O (whose hop to the metal is assumed), stays instead unless it's over 0.2 eV uphill in free energy, with that H adsorbed or gone as H₂ at 0.1 Pa, and always where we lack the H's energy. The layer is then taken to be complete, unless heat removes one of its molecules, or takes one over the top of a scission on a metal (other than a β hydrogen's), within a second, which may only thin it, and the precursor then has no rate. Nor has it where a form that wouldn't last crosses such a top, or loses one of two fragments other than H, sooner than it returns to the gas. Otherwise, where no form stays the surface is taken to be clean, though a few molecules may still break there, and where only another form does, whose layer wasn't calculated, the precursor has no rate. A layer is full by our own cut-off on what a further molecule gains, and a missing molecule's site is as it was before the inhibitor came. Further bonds, cross-links and reactions of a molecule's leftover ligands are left out, and only a few sorts of loss were searched. A form that has given off a by-product is assumed not to return, though on a hydroxylated oxide it might, by taking a neighbouring OH's proton.", "the_inhibitor's_fate": {"Ru(0001)": {"r²SCAN+rVV10": ["thins or decomposes", "thins or decomposes", "thins or decomposes"], "rev-vdW-DF2": ["thins or decomposes", "thins or decomposes", "thins or decomposes"], "optB88-vdW": ["thins or decomposes", "thins or decomposes", "thins or decomposes"]}, "Si₃N₄": {"r²SCAN+rVV10": ["reacts too slowly to stay", "reacts too slowly to stay", "reacts too slowly to stay"], "rev-vdW-DF2": ["reacts too slowly to stay", "reacts too slowly to stay", "reacts too slowly to stay"], "optB88-vdW": ["reacts too slowly to stay", "reacts too slowly to stay", "reacts too slowly to stay"], "HSE06-D3(BJ)": ["reacts too slowly to stay", "reacts too slowly to stay", "reacts too slowly to stay"], "ωB97M-V": ["reacts too slowly to stay", "reacts too slowly to stay", "reacts too slowly to stay"]}}, "log10_of_the_precursor's_uptake_on_Ru(0001)_over_that_on_Si₃N₄": {"without the inhibitor": {"r²SCAN+rVV10": [15.3, 13.4, 12.3], "rev-vdW-DF2": [15.8, 14.1, 13.0], "optB88-vdW": [11.8, 10.7, 10.1], "spread": [4.0, 3.4, 2.9]}}, "at_250_C": {"the inhibitor": "By r²SCAN+rVV10, on Ru(0001) the inhibitor thins or decomposes, and on Si₃N₄ it reacts too slowly to stay. On Ru(0001) heat breaks up a better-held molecule of the layer in very roughly 10^-6 s (C₄H₉S* → C₄H₉* + S*, +0.2 eV), though its fragments may rejoin. What that leaves can differ from the calculated gap. On Si₃N₄ the inhibitor would react in about 10^4.7 s, so a longer dose or a slightly lower barrier would leave some of it.", "without the inhibitor": "By r²SCAN+rVV10, on Ru(0001) the precursor binds by 4.5 eV and stays, and is assumed to be taken up at every collision, which is an upper limit, as any barrier on its way in is left out. On Ru(0001) its bound state already has a bond far longer than in the gas, and so is partly reacted. On Si₃N₄ the precursor is taken up by reacting (N–H* + Rh(acac)₃ → N–Rh(acac)₂* + Hacac), at about 10^-9 s⁻¹. On Si₃N₄ that reaction may have an easier way than the one that is given, so the rate may be too low. Its calculated uptake is at least tenfold faster on Ru(0001) by all 3 methods."}}, "run_times": {"about": "Measured hours of all the calculations that this pair draws on, most of which other records share. A card is a GPU.", "programs": ["dft", "dft", "PET-MAD-S 1.6.0", "dft-python", "simple-dftd3 1.7"], "r²SCAN+rVV10": {"core_hours": 3576.54}, "rev-vdW-DF2": {"core_hours": 301.37}, "optB88-vdW": {"core_hours": 337.45}, "HSE06-D3(BJ)": {"core_hours": 20.77, "card_hours": 0.07}, "ωB97M-V": {"core_hours": 118.32, "card_hours": 0.14}, "searches, and other runs": {"core_hours": 1186.63, "card_hours": 0.34}}}